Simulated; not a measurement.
{"formula": "Dy2Co12P7", "space_group": "P-6", "property": "orbital make-up of the electronic states", "method": {"name": "r²SCAN, with Löwdin's projections of the states", "program": "our DFT code", "known_error": "In our tests on 61 crystals, our DFT code and VASP agreed within 0.05 eV on a centre and 1 point on a share nine times in ten, but another choice of orbitals often changes a share by 10 to 60% of itself, and typically moves a centre by 0.1 eV, or by 0.3 for an early metal's d and 0.7 for a metal's p."}, "notes": ["Our DFT code projects the states on free atoms' orbitals, made orthogonal by Löwdin's method, and our own script averages over energy, so counts and shares are approximate.", "A shell's centre is the mean energy of the middle 80% of its filled states, over all its element's atoms, and its marks are the means around their 10% and 90% points. Its count includes its share of the bonds, so a formally empty shell has one too.", "Energies are from the Fermi level, and states are counted down to −12 eV, or −17 for Dy 5d and P 3p. A shell may have gaps between its marks, so its centre is a mean and needn't be a level. Weight in a distant band can pull a mark far out, and the centre too.", "Densities of states are of both spins, and are converged to about 5%, except beside narrow peaks and in dips. Those at the Fermi level are averaged over about 0.1 eV, so beside a steep edge they take in its tail.", "The rest of the states lies in shells that aren't named, such as most elements' outer s, or in no orbital, as between the atoms. Most metals' empty p shells aren't projected on, so their neighbours' counts and shares take in part of that weight.", "The d shell of Dy is wide enough to take in part of the neighbours' states, so its weight in the filled states and at the Fermi level can be too high.", "The remaining notes are on the crystal's structure and ground state.", "Dy is calculated as trivalent, with its 4f electrons held in the core, so their moment and levels are left out. Its PAW file is pslibrary's, regenerated with an added f projector that was set by agreement with VASP.", "r²SCAN can give a metal moments that are too large, or that the real one lacks, and can choose the wrong order."], "structure": {"cell": {"a": 8.896, "c": 3.629}, "sites": [["Dy", "1a", 0, 0, 0], ["Dy", "1d", "1/3", "2/3", 0.5], ["Co", "3j", 0.0947, 0.3931, 0], ["Co", "3j", 0.393, 0.2142, 0], ["Co", "3k", 0.0501, 0.7654, 0.5], ["Co", "3k", 0.5471, 0.1209, 0.5], ["P", "1e", "2/3", "1/3", 0], ["P", "3j", 0.078, 0.6344, 0], ["P", "3k", 0.2628, 0.042, 0.5]], "relaxed_in": "r²SCAN", "starting_structure": "a calculated one from the Materials Project"}, "values": {"filled_shells": {"Dy 5d": {"electrons_per_atom": 2.6, "centre_eV": -3.72, "lower_mark_eV": null, "upper_mark_eV": -0.7}, "Co 3d": {"electrons_per_atom": 7.9, "centre_eV": -2.4, "lower_mark_eV": -5.0, "upper_mark_eV": -0.9}, "P 3p": {"electrons_per_atom": 3.7, "centre_eV": -5.51, "lower_mark_eV": -7.4, "upper_mark_eV": -2.7}}, "states_at_the_fermi_level_per_eV_per_atom": 0.32, "mean_states_per_eV_per_atom_in_ranges_from_the_fermi_level": {"−1.5 to 0 eV": 0.96, "−0.3 to 0 eV": 0.28, "0 to 0.3 eV": 0.45, "0 to 1.5 eV": 0.57}, "shares_at_the_fermi_level_percent": {"Co 3d": 67, "P 3p": 18, "Dy 5d": 9, "the rest": 6}, "states_at_the_fermi_level_per_eV_per_atom_of_its_element": {"Dy 5d": 0.3, "Co 3d": 0.37, "P 3p": 0.17}}, "ground_state": {"method": "r²SCAN", "program": "our DFT code", "energy_above_hull_meV_per_atom": 0, "magnetic_order_without_4f_moments": "ferromagnetic"}, "notes_on_the_results": {"notes": ["Part of Dy 5d lies far down, among the s bands, which pull its lower mark down to −10.4 eV, so that isn't given as a value.", "Within 1.5 eV of the Fermi level the density of states, per eV and atom and averaged over about 0.1 eV, is highest (1.87) at −1.45 eV. Within 1.5 eV of the Fermi level it is lowest (0.25) at −0.15 eV."]}, "run_times": {"this_property": ["Our DFT code, r²SCAN single point with density of states (21 atoms, 250 k-points, 1,458-point k-mesh for the density of states, spin-polarised): 3.4 min on 16 vCPUs (AMD EPYC)."]}}